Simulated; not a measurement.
{"formula": "Sr3EuCl8", "space_group": "I4/mmm", "property": "refractive index and optical absorption", "method": {"name": "r²SCAN+rVV10 by independent particles, moved to HSE06's gap, without excitons, local fields, phonons or spin–orbit coupling", "program": "dft", "known_error": "We have no test on magnets, and in our tests on 54 other crystals with direct gaps over 1.2 eV, it missed the refractive index measured below the gap by 3% on average."}, "notes": ["The onsets share the error of HSE06's gap. In our tests on three rock-salt chalcogenides of divalent europium, HSE06's gap was 1 to 1.5 eV narrower than the measured one, and we have no test on its other compounds.", "Coordinates of k are in the reciprocal axes of the conventional cell.", "The remaining notes are on the crystal's structure and ground state.", "r²SCAN can make the volume of a compound of divalent Eu 5% too small.", "r²SCAN puts europium's filled 4f states too high, so the real gap may be much wider than r²SCAN's.", "r²SCAN+rVV10 can choose the wrong magnetic order, or give one to a crystal that really has none."], "caution": "Some of these results are doubtful; see the notes after them.", "structure": {"cell": {"a": 6.938, "c": 13.875}, "sites": [["Sr", "2a", 0, 0, 0], ["Sr", "4d", 0, 0.5, 0.25], ["Eu", "2b", 0, 0, 0.5], ["Cl", "16m", 0.2493, 0.2493, 0.3753]], "relaxed_in": "r²SCAN+rVV10", "starting_structure": "a calculated one, made by putting other elements into a structure from the Materials Project or the Crystallography Open Database and relaxing it with the learned potential PET-OMat"}, "values": {"refractive_index_at_long_wavelengths": 1.67, "electronic_permittivity": 2.78, "refractive_index_at_589_nm": 1.69, "birefringence_at_long_wavelengths": 0.0, "birefringence_at_589_nm": 0.0, "abbe_number": 49, "onset_of_direct_absorption_at_1_per_μm_eV": 4.08, "onset_above_band_gap_eV": 0.19, "onset_of_direct_absorption_at_10_per_μm_eV": 8.77, "direct_absorption_at_589_nm_per_μm": 0, "efficiency_of_an_ideal_solar_cell_0.5_μm_thick_by_direct_absorption_percent": 0.0}, "ground_state": {"method": "r²SCAN+rVV10", "program": "dft", "energy_above_hull_meV_per_atom": 13, "magnetic_order": "ferromagnetic", "kind_of_order_is_decided_in_this_method": false}, "notes_on_the_results": {"notes": ["Every transition is moved up by 2.27 eV, which makes the least direct gap 3.89 eV, as in HSE06. That is also its band gap.", "The transition across r²SCAN+rVV10's least direct gap, at the zone-boundary point k = (0, 0, 1), is forbidden or nearly so: its Kane energy 2|p|²/m is under 0.01 eV. No transition at that point up to 3.0 eV higher has a mean Kane energy of 1 eV.", "The polarisations' onsets lie close together: their spread, from where one reaches 1 per μm to where all do, is 0.04 eV.", "Up to 11 eV, the mean ε₂, smoothed by 0.1 eV, has peaks of 0.43 at 4.6 eV, 0.30 at 6.0 eV and 7.3 at 10.5 eV.", "The shift exceeds the gap that it corrects, so the strength of the absorption near the edge is uncertain. Where that absorption is strong, the index is uncertain too, even at long wavelengths. In a magnet one shift for all transitions is crude, and those within an ion's own shell, which colour many such crystals, are missing. r²SCAN+rVV10 misplaces the f levels of Eu, so the transitions from or to them are unreliable.", "The remaining notes are on the crystal's structure and ground state.", "The magnetic order is undecided, since the lowest states are too close to rank with confidence.", "The gap depends on the order: in r²SCAN+rVV10 and on the same k-points, another state, with opposed spins and no net moment, has a gap that is 0.08 eV wider."]}, "run_times": {"this_property": ["HSE06 single point with band energies (12 atoms, 3×3×3 k-mesh, bands at 5 k-points, spin-polarised): 29 s on 16 vCPUs (Intel Xeon).", "r²SCAN+rVV10 single point with independent-particle optics (12 atoms, 128 k-points, 142 bands, k·p interpolation between the k-points, spin-polarised): 64 s on 16 vCPUs (Intel Xeon).", "r²SCAN+rVV10 single point with independent-particle optics (12 atoms, 128 k-points, 1 k-point for the optics, 50 empty bands, spin-polarised): 29 s on 16 vCPUs (AMD EPYC).", "Together these used 33 vCPU-minutes."]}}